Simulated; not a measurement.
{"formula": "Tb2Al3Si2", "space_group": "C2/m", "property": "orbital make-up of the electronic states", "method": {"name": "r²SCAN, with Löwdin's projections of the states", "program": "our DFT code", "known_error": "In our tests on 61 crystals, our DFT code and VASP agreed within 0.05 eV on a centre and 1 point on a share nine times in ten, but another choice of orbitals often changes a share by 10 to 60% of itself, and typically moves a centre by 0.1 eV, or by 0.3 for an early metal's d and 0.7 for a metal's p."}, "notes": ["Our DFT code projects the states on free atoms' orbitals, made orthogonal by Löwdin's method, and our own script averages over energy, so counts and shares are approximate.", "A shell's centre is the mean energy of the middle 80% of its filled states, over all its element's atoms, and its marks are the means around their 10% and 90% points. Its count includes its share of the bonds, so a formally empty shell has one too.", "Energies are from the Fermi level, and states are counted down to −17 eV. A shell may have gaps between its marks, so its centre is a mean and needn't be a level. Weight in a distant band can pull a mark far out, and the centre too.", "Densities of states are of both spins, and are converged to about 5%, except beside narrow peaks and in dips. Those at the Fermi level are averaged over about 0.1 eV, so beside a steep edge they take in its tail.", "The rest of the states lies in shells that aren't named, such as most elements' outer s, or in no orbital, as between the atoms. Most metals' empty p shells aren't projected on, so their neighbours' counts and shares take in part of that weight.", "The d shell of Tb is wide enough to take in part of the neighbours' states, so its weight in the filled states and at the Fermi level can be too high.", "The remaining notes are on the crystal's structure and ground state.", "Tb is calculated as trivalent, with its 4f electrons held in the core, so their moment and levels are left out. Its PAW file is pslibrary's, regenerated with an added f projector that was set by agreement with VASP."], "values": {"filled_shells": {"Tb 5d": {"electrons_per_atom": 2.5, "centre_eV": -2.45, "lower_mark_eV": -7.0, "upper_mark_eV": -0.5}, "Al 3p": {"electrons_per_atom": 2.0, "centre_eV": -3.6, "lower_mark_eV": -8.5, "upper_mark_eV": -1.0}, "Si 3p": {"electrons_per_atom": 2.9, "centre_eV": -3.51, "lower_mark_eV": -7.1, "upper_mark_eV": -1.1}}, "states_at_the_fermi_level_per_eV_per_atom": 0.28, "mean_states_per_eV_per_atom_in_ranges_from_the_fermi_level": {"−1.5 to 0 eV": 0.42, "−0.3 to 0 eV": 0.33, "0 to 0.3 eV": 0.24, "0 to 1.5 eV": 0.34}, "shares_at_the_fermi_level_percent": {"Tb 5d": 46, "Al 3p": 25, "Si 3p": 16, "the rest": 13}, "states_at_the_fermi_level_per_eV_per_atom_of_its_element": {"Tb 5d": 0.44, "Al 3p": 0.16, "Si 3p": 0.15}}, "structure": {"cell": {"a": 10.18, "b": 4.047, "c": 6.609, "beta": 101.15}, "sites": [["Tb", "4i", 0.3799, 0, 0.6779], ["Al", "2a", 0, 0, 0], ["Al", "4i", 0.3066, 0, 0.132], ["Si", "4i", 0.092, 0, 0.6412]], "relaxed_in": "r²SCAN", "starting_structure": "a measured one from the Crystallography Open Database"}, "ground_state": {"method": "r²SCAN", "program": "our DFT code", "energy_above_hull_meV_per_atom": 4, "magnetic_order_without_4f_moments": "none"}, "notes_on_the_results": {"notes": ["Within 1.5 eV of the Fermi level the density of states, per eV and atom and averaged over about 0.1 eV, is highest (0.57) at the upper end of that range. Within 1.5 eV of the Fermi level it is lowest (0.20) at +0.60 eV."]}, "run_times": {"this_property": ["Our DFT code, r²SCAN single point with density of states (7 atoms, 600 k-points, 3,240-point k-mesh for the density of states): 18 s on 16 vCPUs (AMD EPYC)."]}}